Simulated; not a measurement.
{"formula": "La3N2Se", "space_group": "Cmcm", "property": "electric field gradients and quadrupole couplings", "method": {"name": "r²SCAN", "program": "dft", "known_error": "These runs use the DFT code's usual PAW data, as the ground state did."}, "notes": ["The gradients are for atoms at rest. Vzz is the tensor's principal value of largest size. A coupling is the size of eQVzz/h, for the isotope's tabulated quadrupole moment Q (Stone, IAEA, INDC(NDS)-0833, 2021). A site's number counts its element's sites in the structure's order.", "The gradients are those of the magnetic state, whose order, uneven filling of the orbitals or slight distortion can give a site a gradient or an asymmetry that the structure's symmetry forbids. Where it makes a site's atoms differ, the largest is given. An NQR line leaves out the hyperfine field of that order, which would split it."], "caution": "Some of these results are doubtful; see the notes after them.", "values": {"sites": {"La1": {"Vzz_1e21_V_per_m2": -11.2, "asymmetry": 0.29, "isotope": "139La", "quadrupole_coupling_size_MHz": 56.0, "highest_NQR_line_MHz": 11.9}, "La2": {"Vzz_1e21_V_per_m2": 6.7, "asymmetry": 0.01, "isotope": "139La", "quadrupole_coupling_size_MHz": 33.4, "highest_NQR_line_MHz": 7.15}, "N1": {"Vzz_1e21_V_per_m2": 0.69, "asymmetry": 0.35, "Vzz_axis": "along b", "isotope": "14N", "quadrupole_coupling_size_MHz": 0.34, "highest_NQR_line_MHz": 0.285}, "N2": {"Vzz_1e21_V_per_m2": -0.73, "asymmetry": 0.66, "Vzz_axis": "along a", "isotope": "14N", "quadrupole_coupling_size_MHz": 0.36, "highest_NQR_line_MHz": 0.329}, "Se": {"Vzz_1e21_V_per_m2": 7.47, "asymmetry": 0.32}}}, "structure": {"cell": {"a": 4.041, "b": 13.482, "c": 10.062}, "sites": [["La", "4c", 0, 0.0647, 0.25], ["La", "8f", 0, 0.3801, 0.0631], ["N", "4a", 0, 0, 0], ["N", "4c", 0, 0.4729, 0.25], ["Se", "4c", 0, 0.7486, 0.25]], "relaxed_in": "r²SCAN", "starting_structure": "a calculated one from the Alexandria database"}, "ground_state": {"method": "r²SCAN", "program": "dft", "energy_above_hull_meV_per_atom": 59, "magnetic_order": "ferromagnetic"}, "notes_on_the_results": {"notes": ["By Löwdin's projections in the DFT code, N1's p orbital along the axis of Vzz holds 1.38 electrons, and the two across it 1.37 each on average; N2's p orbital along the axis of Vzz holds 1.37 electrons, and the two across it 1.33 each on average. These counts move charge from anions to cations, so they compare only between sites with like neighbours, and to about 0.03 electron. In our tests an imbalance of under 0.2 electron followed the gradient poorly.", "At La1, La2 and Se, a coarser mesh of k-points may change the gradient by up to a quarter, or by 0.04 × 10²¹ V/m² where it is small.", "The remaining notes are on the crystal's structure and ground state.", "The crystal lies 59 meV per atom above another structure of this formula, one from OQMD in space group P-3m1.", "DFT often gives a metal weak moments that the real one lacks, so this one's may not be real."]}, "run_times": {"this_property": ["r²SCAN single point with electric field gradients (12 atoms, 800 k-points, spin-polarised): 2.0 min on 16 vCPUs (Intel Xeon).", "r²SCAN single point with electric field gradients on a coarser k-mesh as a check (12 atoms, 320 k-points, spin-polarised): 2.4 min on 4 vCPUs (Intel Xeon).", "r²SCAN single point, 2 runs (12 atoms, 320 k-points, spin-polarised): 64 to 80 s each on 16 vCPUs (Intel Xeon).", "Together these used 80 vCPU-minutes."]}}